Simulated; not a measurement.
{"title": "The residual resistivity of Zr2Si (CuAl2 type) with Zr on sites of Si, 6.2 for each 100 of all its sites, which is 19% of its Si sites", "composition, at.%": {"Zr": 72.9, "Si": 27.1}, "the perfect crystal": "Zr2Si (CuAl2 type), I4/mcm (140)", "series": ["The residual resistivity of Zr2Si (CuAl2 type) with Zr on sites of Si", "The residual resistivity of Zr2Si (CuAl2 type) with defects, about 6 for each 100 of all the crystal's sites", "The residual resistivity of silicides with the other element on sites of Si, about 6 for each 100 of all the crystal's sites"], "method": "The Kubo–Greenwood formula, summed by our own script on the levels and velocities of plane-wave PAW DFT in VASP 6.6.1, in r²SCAN, PBEsol and LDA, all on structures that PBEsol relaxed at 400 eV on 2×2×2 k-points. Each method has one self-consistent run on each cell, on 8 other inequivalent k-points, at 400 eV, with a Gaussian smearing of 0.1 eV and the PBE PAW datasets Si and Zr_sv. The runs have no spin, and no moments were tried. A periodic cell conducts perfectly by itself, so each one's conductivity, as a mean over directions, was summed with an added scattering rate η of 0.1 to 0.5 eV (a Lorentzian's half width), and fitted to 1/(ρ + aη) + cη. The result is the cells' mean ρ, and the extrapolation is our own. The atoms are at rest, so it leaves out phonons, as well as grain boundaries, surfaces, spin–orbit coupling and localisation beyond the cell.", "structures found by": "Three supercells of different shapes each had 140 Zr and 70 Si sites. In each, 13 random Si atoms were replaced by Zr. Each cell was shaken and relaxed on the learned potential PET-MAD, and PBEsol then relaxed its atoms and its cell. The disorder is frozen in, and wasn't annealed. We didn't calculate whether the crystal would hold so much, or would hold it in this form, so a real film may instead have other defects, clusters or a second phase.", "our tests": "We compared about 680 of our results with about 3 defects for each 100 sites, in PBEsol, with the dilute limit by another method and program, which they needn't match exactly. In hosts with ample carriers, about 530 defects with no spin gave a median of 0.99 times that limit, with four fifths between 0.78 and 1.22 times, and all between 0.3 and 2.5. Another 70 weak scatterers, whose limit is under 5 µΩ·cm, gave 0.8 to 2.3 times, and 34 that were run with spin 0.2 to 1.9. In semimetals and other hosts with few carriers, 46 gave 0.1 to 3.3 times. That leaves out the cases that we call unresolved and ten whose guests lay in another place, and no larger amount was compared. The functionals share these errors, so their spread is no bound on them.", "lab check": "This method narrowly passed its lab check on crystals. r²SCAN (or PBEsol, for three with moments) was off by a factor of 1.32 on average, where our limit for passing is 1.35, against the measured residual resistivities of 21 crystals with 2 to 26% of vacancies or solutes. It gave 0.6 to 1.3 times the measured value, but 3.5 times for one nitride whose perfect crystal is unstable. It put in the right order all ten pairs that differ only in amount, and whose measured values differ by over 20%. None had interstitials or exchanged atoms, and none was of NiAl, TiN, Ru, Mo, Rh or Ir.", "results": {"r²SCAN": {"the residual resistivity, in µΩ·cm": 184, "the same from each cell alone, µΩ·cm": [185, 188, 179], "the same from η of 0.2 to 0.6 eV, µΩ·cm": 183, "the same for the perfect crystal, which should give zero, µΩ·cm": 9.2, "states at the Fermi level, per eV and atom": 0.62, "the perfect crystal's states there": 0.43}, "PBEsol": {"the residual resistivity, in µΩ·cm": 175, "the same from each cell alone, µΩ·cm": [175, 179, 173], "the same from η of 0.2 to 0.6 eV, µΩ·cm": 173, "the same for the perfect crystal, which should give zero, µΩ·cm": 10.0, "states at the Fermi level, per eV and atom": 0.69, "the perfect crystal's states there": 0.51}, "LDA": {"the residual resistivity, in µΩ·cm": 173, "the same from each cell alone, µΩ·cm": [173, 176, 171], "the same from η of 0.2 to 0.6 eV, µΩ·cm": 171, "the same for the perfect crystal, which should give zero, µΩ·cm": 10.0, "states at the Fermi level, per eV and atom": 0.7, "the perfect crystal's states there": 0.52}}, "the methods' range, as % of their mean": 6, "the resistivity over the number of defects for each 100 of all the sites, µΩ·cm": {"r²SCAN": 30, "PBEsol": 28, "LDA": 28}, "the relaxed cells, in PBEsol": {"density, g/cm³": 6.3, "the perfect crystal's density, g/cm³": 6.17, "swelling over the perfect crystal with as many sites, % by volume (unsure by 0.5 points or more)": 3.4, "the largest principal strain of any cell against the perfect crystal, at equal volumes, % (unsure by up to 2 points)": 1.7, "rms move of the atoms from their sites, Å": 0.1, "shortest and typical distance from an atom of the first element to the nearest of the second, Å": {"Si–Si": [2.51, 2.66], "Si–Zr": [2.67, 2.76], "Zr–Zr": [2.76, 2.92]}}, "the first cell": {"vectors, Å": [[-13.188, -6.583, 5.416], [-6.581, 13.156, -5.395], [-3.286, -9.874, -13.511]], "atoms, Å": [["Si", -19.67, -6.6, -9.46], ["Si", -16.51, -3.27, -12.17], ["Si", -16.46, -3.25, -9.37], ["Si", -13.25, -0.03, -14.83], ["Si", -16.49, -9.93, -6.77], ["Si", -13.15, -6.58, -6.65], ["Si", -9.86, -3.25, -12.13], ["Si", -9.87, -3.27, -9.28], ["Si", -9.92, -9.91, -6.72], ["Si", -16.52, 3.26, -9.39], ["Si", -6.66, -6.6, -9.42], ["Si", -6.62, -6.62, -6.73], ["Si", -19.73, 0.01, -9.43], ["Si", -19.74, 0.0, -6.68], ["Si", -16.47, -3.26, -6.67], ["Si", -16.47, -3.29, -4.01], ["Si", -13.2, -0.03, -9.34], ["Si", -13.2, -0.02, -6.69], ["Si", -9.93, 3.28, -9.37], ["Si", -13.17, -6.58, -4.02], ["Si", -13.16, -6.56, -1.33], ["Si", -9.88, -3.29, -6.69], ["Si", -9.88, -3.29, -4.02], ["Si", -6.57, -0.04, -9.37], ["Si", -6.6, 0.0, -6.69], ["Si", -13.2, 6.57, -6.69], ["Si", -3.28, -3.26, -6.71], ["Si", -3.29, -3.24, -4.1], ["Si", -6.55, 6.58, -9.49], ["Si", -16.49, 3.28, -6.72], ["Si", -16.44, 3.28, -4.09], ["Si", -16.45, -3.31, -1.35], ["Si", -3.26, 3.25, -4.11], ["Si", -13.18, -0.02, -4.05], ["Si", -13.19, -0.06, -1.4], ["Si", -9.9, 3.23, -6.68], ["Si", -9.91, 3.25, -4.04], ["Si", -13.16, -6.57, 1.31], ["Si", -13.13, -6.56, 3.95], ["Si", -9.87, -3.28, -1.34], ["Si", -9.88, -3.28, 1.32], ["Si", -6.6, 0.0, -4.06], ["Si", -6.61, 0.01, -1.42], ["Si", -9.86, 9.88, -6.8], ["Si", -16.42, 3.28, -1.43], ["Si", -13.19, 6.58, -4.07], ["Si", -13.21, 6.58, -1.41], ["Si", -13.16, -0.08, 1.3], ["Si", -16.41, -9.97, -9.49], ["Si", -9.89, 3.29, -1.43], ["Si", -6.58, 6.57, -4.09], ["Si", -13.16, -13.16, -9.5], ["Si", -13.15, -13.19, -6.78], ["Si", -9.9, -9.87, -12.2], ["Si", -9.93, -9.89, -9.4], ["Si", -3.3, 3.26, -1.44], ["Si", -9.85, 3.33, -14.85], ["Zr", -18.68, -2.22, -10.78], ["Zr", -17.39, -5.46, -10.71], ["Zr", -18.64, -4.24, -8.12], ["Zr", -17.42, -7.72, -8.2], ["Zr", -6.54, 0.14, -12.16], ["Zr", -15.51, 1.06, -13.53], ["Zr", -14.3, -2.33, -13.55], ["Zr", -15.49, -1.08, -10.7], ["Zr", -14.3, -4.21, -10.8], ["Zr", -5.59, -8.81, -10.74], ["Zr", -10.92, 0.95, -16.06], ["Zr", -12.15, 2.31, -13.58], ["Zr", -11.0, -1.02, -13.37], ["Zr", -13.26, -0.04, -12.12], ["Zr", -15.5, -5.47, -7.96], ["Zr", -14.23, -8.92, -8.05], ["Zr", -15.41, -7.6, -5.43], ["Zr", -14.19, -10.99, -5.49], ["Zr", -16.43, -9.89, -4.02], ["Zr", -12.06, -2.28, -10.63], ["Zr", -10.83, -5.45, -10.73], ["Zr", -12.1, -4.29, -7.97], ["Zr", -10.89, -7.68, -8.0], ["Zr", -13.24, -6.55, -9.36], ["Zr", -8.86, 0.92, -13.67], ["Zr", -7.53, -2.22, -13.39], ["Zr", -8.83, -1.09, -10.66], ["Zr", -7.7, -4.29, -10.66], ["Zr", -8.87, -5.55, -8.05], ["Zr", -7.69, -8.86, -8.07], ["Zr", -8.89, -7.7, -5.42], ["Zr", -14.3, 2.24, -10.67], ["Zr", -5.55, -2.26, -10.8], ["Zr", -4.39, -5.59, -10.81], ["Zr", -5.6, -4.36, -8.02], ["Zr", -4.37, -7.6, -8.14], ["Zr", -12.14, -8.85, -5.34], ["Zr", -17.53, 1.03, -10.78], ["Zr", -18.74, 2.23, -8.07], ["Zr", -17.52, -1.04, -8.05], ["Zr", -15.45, 1.03, -8.04], ["Zr", -14.23, -2.26, -8.03], ["Zr", -15.43, -1.05, -5.35], ["Zr", -14.22, -4.33, -5.34], ["Zr", -12.12, 4.27, -10.81], ["Zr", -10.97, 1.02, -10.6], ["Zr", -12.16, 2.23, -8.0], ["Zr", -10.92, -1.04, -8.0], ["Zr", -2.19, -5.6, -8.03], ["Zr", -20.73, -2.17, -8.11], ["Zr", -8.83, 5.56, -10.73], ["Zr", -7.62, 2.26, -10.53], ["Zr", -9.76, 3.21, -12.15], ["Zr", -12.13, -2.26, -5.36], ["Zr", -10.91, -5.54, -5.33], ["Zr", -12.12, -4.34, -2.69], ["Zr", -10.94, -7.63, -2.69], ["Zr", -8.84, 1.02, -8.02], ["Zr", -7.63, -2.26, -8.01], ["Zr", -8.84, -1.05, -5.36], ["Zr", -7.66, -4.33, -5.42], ["Zr", -18.71, -2.26, -5.39], ["Zr", -17.47, -5.52, -5.28], ["Zr", -5.52, 2.23, -8.06], ["Zr", -4.35, -1.0, -7.98], ["Zr", -5.57, -2.24, -5.38], ["Zr", -4.29, -5.51, -5.45], ["Zr", -5.53, -4.27, -2.66], ["Zr", -10.88, 5.48, -7.95], ["Zr", -6.55, -6.59, -4.0], ["Zr", -15.41, -5.54, -2.69], ["Zr", -14.16, -8.78, -2.61], ["Zr", -2.23, -1.0, -5.41], ["Zr", -20.79, 2.26, -5.39], ["Zr", -18.71, 4.33, -5.4], ["Zr", -17.49, 1.03, -5.4], ["Zr", -18.67, 2.29, -2.81], ["Zr", -17.49, -1.07, -2.73], ["Zr", -6.68, 6.61, -6.77], ["Zr", -8.88, -5.52, -2.63], ["Zr", -14.27, 4.28, -8.01], ["Zr", -15.45, 5.53, -5.39], ["Zr", -14.22, 2.23, -5.39], ["Zr", -15.42, 1.02, -2.74], ["Zr", -14.22, -2.28, -2.7], ["Zr", -15.41, -1.08, -0.02], ["Zr", -14.21, -4.33, -0.03], ["Zr", -12.14, 4.3, -5.37], ["Zr", -10.93, 1.01, -5.37], ["Zr", -12.16, 2.22, -2.71], ["Zr", -10.93, -1.05, -2.7], ["Zr", -8.9, 7.68, -8.24], ["Zr", -7.66, 4.26, -8.11], ["Zr", -8.91, 5.46, -5.34], ["Zr", -7.64, 2.25, -5.37], ["Zr", -12.12, -2.27, -0.03], ["Zr", -10.91, -5.52, -0.02], ["Zr", -12.12, -4.32, 2.64], ["Zr", -17.48, 5.54, -2.78], ["Zr", -8.85, 1.02, -2.72], ["Zr", -7.64, -2.24, -2.7], ["Zr", -8.83, -1.04, -0.02], ["Zr", -7.64, -4.32, 0.01], ["Zr", -5.5, 4.28, -5.39], ["Zr", -4.34, 1.04, -5.41], ["Zr", -5.55, 2.25, -2.75], ["Zr", -4.35, -1.02, -2.73], ["Zr", -2.24, 1.02, -2.79], ["Zr", -1.02, -2.24, -2.78], ["Zr", -2.2, -1.0, -0.22], ["Zr", -7.67, 8.91, -5.4], ["Zr", -9.97, 9.98, -4.03], ["Zr", -15.43, 7.63, -2.72], ["Zr", -14.2, 4.33, -2.74], ["Zr", -18.68, -4.3, -13.6], ["Zr", -14.14, 2.16, -0.11], ["Zr", -19.59, -6.56, -12.16], ["Zr", -5.61, -2.19, -0.11], ["Zr", -10.93, 7.6, -5.45], ["Zr", -12.22, 8.79, -2.66], ["Zr", -10.96, 5.54, -2.73], ["Zr", -15.48, -5.48, -13.59], ["Zr", -10.97, 0.98, -0.1], ["Zr", -15.5, -7.75, -10.86], ["Zr", -14.21, -10.95, -10.84], ["Zr", -8.86, 7.6, -2.73], ["Zr", -7.65, 4.31, -2.77], ["Zr", -12.06, -4.29, -13.54], ["Zr", -7.6, 2.21, -0.09], ["Zr", -13.15, -6.57, -12.24], ["Zr", -18.65, 4.32, -0.2], ["Zr", -17.49, 1.04, -0.06], ["Zr", -8.71, -0.95, -16.36], ["Zr", -4.27, 5.48, -2.84], ["Zr", -9.76, -3.13, -14.9], ["Zr", -12.1, -8.9, -10.79], ["Zr", -10.93, -12.09, -10.83], ["Zr", -12.14, -10.95, -8.1], ["Zr", -17.53, -1.07, -13.52], ["Zr", -8.87, -5.51, -13.56], ["Zr", -4.39, 1.02, -0.09], ["Zr", -8.89, -7.69, -10.73], ["Zr", -7.73, -10.83, -10.74], ["Zr", -18.64, -8.94, -10.79], ["Zr", -14.21, -2.29, 2.65], ["Zr", -5.48, -4.34, -13.67], ["Zr", -4.34, -7.65, -13.69], ["Zr", -6.66, -6.51, -12.19], ["Zr", -15.4, -12.17, -8.14], ["Zr", -20.77, -2.23, -13.58], ["Zr", -21.94, -1.03, -10.77], ["Zr", -20.73, -4.27, -10.67], ["Zr", -9.86, 3.21, -17.57]]}, "run_times": ["relaxations with the learned potential PET-MAD, and not DFT, 4 runs (210 atoms): 21 to 58 s each on 4 vCPUs (AMD EPYC, Intel Xeon).", "PBEsol relaxation, in VASP, 8 runs (210 atoms): 961 to 14,284 s each on 32 vCPUs (AMD EPYC, Intel Xeon).", "r²SCAN single point with optical matrix elements, in VASP, 6 runs (210 atoms): 3,179 to 10,204 s each on 32 vCPUs (AMD EPYC).", "PBEsol single point with optical matrix elements, in VASP, 6 runs (210 atoms): 2,322 to 7,050 s each on 32 vCPUs (AMD EPYC, Intel Xeon).", "LDA single point with optical matrix elements, in VASP, 6 runs (210 atoms): 2,732 to 6,660 s each on 32 vCPUs (AMD EPYC)."]}